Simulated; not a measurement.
{"formula": "Cu2GeTe4", "space_group": "I-42m", "property": "band gap", "method": {"name": "HSE06, without phonons or spin–orbit coupling", "program": "dft", "known_error": "In our tests HSE06 closed several narrow gaps, of up to 0.3 eV, and an optical one of 0.75 eV. A zero can also be false where the real crystal has a lower symmetry."}, "notes": ["The calculation keeps the crystal's symmetry, so it could miss a gap that needs orbitals or charges to order, or atoms to pair."], "values": {"band_gap_eV": 0.0, "band_gap_with_spin_orbit_eV": null}, "structure": {"cell": {"a": 5.877, "c": 11.064}, "sites": [["Cu", "4d", 0, 0.5, 0.25], ["Ge", "2a", 0, 0, 0], ["Te", "8i", 0.2304, 0.2304, 0.3774]], "relaxed_in": "r²SCAN+rVV10", "starting_structure": "a calculated one from the Alexandria database"}, "ground_state": {"method": "r²SCAN+rVV10", "program": "dft", "energy_above_hull_meV_per_atom": 51, "band_gap_eV": 0.0, "band_gap_with_spin_orbit_eV": 0.0, "magnetic_order": "none"}, "notes_on_the_results": {"notes": ["HSE06 with spin–orbit coupling wasn't run, since so plain a metal would have no gap with it either."]}, "run_times": {"this_property": ["HSE06 single point with band energies (7 atoms, 75 k-points, bands at 6 k-points): 31 s on 16 vCPUs (AMD EPYC).", "HSE06 single point (7 atoms, 75 k-points): 16 s on 16 vCPUs (AMD EPYC).", "Together these used 13 vCPU-minutes."]}}